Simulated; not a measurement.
{"formula": "TlErP2Se6", "space_group": "P2_1", "property": "large polarons", "method": {"name": "r²SCAN+rVV10, by Fröhlich's model and Feynman's solution of it, from the band masses, the Born charges and the vibrations at Γ, with the response to a field in r²SCAN", "program": "our DFT code", "known_error": "In our tests on six simple semiconductors and halides, the electrons' coupling lay within 20% of the value that follows from measurements in five (listed by Devreese, arXiv:cond-mat/0004497) and was half of it in CuCl (whose measured phonon we took from memory), and holes, edges of d or f bands and compounds of Pb, Bi or Po weren't tested; none of those tests used our PAW files with 4f in the core."}, "notes": ["Spin–orbit coupling is left out. Where an edge is made of the levels of Tl or Se, other than s levels, it can change that carrier's mass severalfold, and the other values change with the mass.", "With 4f held in the core, the band edges are those of the other electrons, and the real crystal may have a 4f level between them.", "Masses are in electron masses, at the polar phonons' energy from each band edge, and α is the Fröhlich coupling. The model leaves out short-range forces, which can trap a carrier whatever its α.", "Here k is in the reciprocal vectors of the cell that is given.", "The remaining notes are on the crystal's structure and ground state.", "Er is calculated as trivalent, with its 4f electrons held in the core, so their moment and levels are left out. Its PAW file is pslibrary's, regenerated with an added f projector that was set by agreement with VASP.", "The gap in r²SCAN+rVV10 is typically 20 to 30% too narrow, by our tests.", "The ground state's values with spin–orbit coupling are our DFT code's without it, plus the changes that VASP finds in r²SCAN, since our DFT code can't add it with our PAW files that hold 4f electrons in the core."], "values": {"electron_frohlich_coupling": 2.03, "electron_polaron_binding_meV": 32, "electron_polaron_mass_m_e": 2.2, "hole_frohlich_coupling": 1.58, "hole_polaron_binding_meV": 25, "hole_polaron_mass_m_e": 1.2, "mean_longitudinal_polar_phonon_meV": 15}, "structure": {"cell": {"a": 6.729, "b": 7.481, "c": 10.188, "beta": 90.87}, "sites": [["Tl", "2a", 0.1787, 0, 0.491], ["Er", "2a", 0.2853, 0.776, 0.9981], ["P", "2a", 0.186, 0.2858, 0.8233], ["P", "2a", 0.3142, 0.5068, 0.7028], ["Se", "2a", 0.094, 0.6905, 0.2587], ["Se", "2a", 0.1011, 0.7204, 0.7315], ["Se", "2a", 0.1248, 0.4136, 0.0157], ["Se", "2a", 0.354, 0.4113, 0.5077], ["Se", "2a", 0.4261, 0.084, 0.8309], ["Se", "2a", 0.4262, 0.0868, 0.171]], "relaxed_in": "r²SCAN+rVV10", "starting_structure": "a calculated one from the Materials Project"}, "ground_state": {"method": "r²SCAN+rVV10", "program": "our DFT code", "energy_above_hull_meV_per_atom": 0, "magnetic_order_without_4f_moments": "none"}, "notes_on_the_results": {"notes": ["ε∞ is 7.55 and ε₀ is 12.5, and 1/ε∞ − 1/ε₀, as a mean over directions, is 0.0525. The longitudinal polar modes that screen most lie between 7 and 53 meV. One mean stands for them only roughly.", "Electrons, at Γ: the conductivity mass is 1.4, and α uses ⟨√m⟩² = 1.5. Summed over the polar modes, α is 2.03, and with a mean phonon of 15 meV the length √(ħ/2mω) is 12.8 Å. The polaron is bound by 32.0 meV, and its mass is 2.2.", "Holes, at the zone-boundary point k = (0.5, 0, −0.5): the conductivity mass is 0.86, and α uses ⟨√m⟩² = 0.94. Summed over the polar modes, α is 1.58, and with a mean phonon of 15 meV the length √(ħ/2mω) is 16.3 Å. The polaron is bound by 24.7 meV, and its mass is 1.2. With the band's anisotropy, the coupling is taken to add to the polaron's mass as α = 1.78 would in a round band. By direction and band, the masses run from about 0.49 to 1.5 or more, so one mass stands for them only roughly. Another valley at the zone-boundary point k = (0, 0, 0.5), 0.09 eV further from the gap, is left out."]}, "run_times": {"this_property": ["Our DFT code, r²SCAN+rVV10 finite-difference Γ-point phonons with their ground state (20 atoms, 36 k-points): 41 min on 16 vCPUs (Intel Xeon).", "Our DFT code, r²SCAN DFPT permittivity and Born charges with their ground state (20 atoms, 36 k-points, 4×4×4 k-mesh for the field's response in a reduced basis): 11 min on 16 vCPUs (Intel Xeon).", "Our DFT code, r²SCAN+rVV10 single point with band energies, 4 runs (20 atoms, 24 k-points): from 16 s (bands at 5 k-points) to 83 s (bands at 105 k-points) on 16 vCPUs (Intel Xeon), summing to 3.0 min.", "Together these used 15 vCPU-hours."]}}